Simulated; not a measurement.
{"formula": "Hf2CoCuGe2", "space_group": "P3m1", "property": "plasma frequency and Fermi velocity", "method": {"name": "r²SCAN", "program": "The DFT code and BoltzTraP2 26.3.1", "known_error": "In our tests on 28 metals, its plasma frequencies missed the measured ones by 13% in the median and were mostly too high, most of all in the magnets Fe and FeSn, at 1.7 and 2.6 times the measured."}, "notes": ["BoltzTraP2 interpolated the bands from 664 irreducible k-points. The sums over the Fermi surface are at 300 K, without spin–orbit coupling. The plasma frequency is Drude's, unscreened. All electrons are taken to have one mean free path λ, which isn't calculated. Correlations that make electrons heavier are left out.", "The remaining notes are on the crystal's structure and ground state.", "r²SCAN puts the magnetic metals Cr, Fe and Co too low in energy beside many of their compounds, so one that has been made can seem unstable, most of all where that element is among its competing phases."], "caution": "Some of these results are doubtful; see the notes after them.", "values": {"plasma_frequency_eV": 1.14, "rms_fermi_velocity_1e5_m_per_s": 2.53, "resistivity_times_mean_free_path_1e-16_ohm_m2": 138, "lowest_plasma_frequency_eV": 0.72, "highest_plasma_frequency_eV": 1.3, "resistivity_times_mean_free_path_along_best_axis_1e-16_ohm_m2": 119, "resistivity_times_mean_free_path_along_worst_axis_1e-16_ohm_m2": 204}, "structure": {"cell": {"a": 4.09, "c": 6.483}, "sites": [["Hf", "1a", 0, 0, 0], ["Hf", "1a", 0, 0, 0.4819], ["Co", "1b", "1/3", "2/3", 0.1553], ["Cu", "1c", "2/3", "1/3", 0.6715], ["Ge", "1b", "1/3", "2/3", 0.7639], ["Ge", "1c", "2/3", "1/3", 0.2512]], "relaxed_in": "r²SCAN", "starting_structure": "a calculated one, made by putting other elements into a structure from the Materials Project or the Crystallography Open Database and relaxing it with the learned potential PET-OMat"}, "ground_state": {"method": "r²SCAN", "program": "dft", "energy_above_hull_meV_per_atom": 13, "magnetic_order": "none"}, "notes_on_the_results": {"notes": ["The plasma frequency is 1.30 eV in the ab plane and 0.72 along c, with a root mean square of 1.14. On their own k-mesh, these sums have 0.12 states per eV and atom at the Fermi level.", "The resistivity times λ is 119 × 10⁻¹⁶ Ω m² in the ab plane and 204 along c, with a harmonic mean of 138.", "In this method it has few carriers, whose number rests on a slight overlap of the bands, so these figures are only rough."]}, "run_times": {"this_property": ["r²SCAN single point with band energies, 4 runs (6 atoms, 576 k-points): from 25 s (bands at 101 k-points) to 74 s (bands at 320 k-points) on 4 vCPUs, summing to 3.0 min.", "r²SCAN single point with band energies (6 atoms, 576 k-points, bands at 664 k-points): 13 s on 16 vCPUs (AMD EPYC).", "BoltzTraP2, band interpolation and Boltzmann transport, 3 runs (6 atoms, 3 bands): from 4 s (101 irreducible k-points) to 4 s (664 irreducible k-points) on 4 vCPUs (AMD EPYC), summing to 12 s.", "Together these used 16 vCPU-minutes."]}}